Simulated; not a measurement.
{"formula": "SiTe3", "space_group": "Pnma", "property": "relaxed structure and formation energy", "method": {"name": "r²SCAN+rVV10", "program": "dft", "known_error": "On compounds with a large volume per atom in our tests, it missed measured formation enthalpies by 0.06 eV per atom and volumes by 1.7% on average. Its competing phases and elements may have used one too. Put on one zero, their energies agreed within 0.13 meV per atom in nine of ten, but about one magnetic run in fifty ended in another state."}, "notes": ["A learned potential took the relaxation's first steps, and DFT finished it. No distortion of lower symmetry was looked for, except any that an order of spins or orbitals brings, so the crystal may be unstable against one.", "The values with spin–orbit coupling rest on a further run, with no atom moved. All the others leave it out.", "The hull is built from a list of measured and predicted phases of these elements, in the same method. Most of those were relaxed by a learned potential and then loosely by DFT, which in a few left the potential's cell as it was.", "A label such as Te1 counts that element's sites, in the structure's order.", "The formation energy is relative to diamond Si and trigonal Te.", "Our list of phases has no other structure of this formula, so none was compared."], "caution": "Some of these results are doubtful; see the notes after them.", "structure": {"cell": {"a": 6.456, "b": 11.274, "c": 7.327}, "sites": [["Si", "4c", 0.0143, 0.25, 0.0864], ["Te", "4c", 0.1206, 0.25, 0.4176], ["Te", "8d", 0.1395, 0.0719, 0.9069]], "relaxed_in": "r²SCAN+rVV10", "before_relaxation": {"source": "a calculated one from the Alexandria database", "space_group": "Pnma", "cell": {"a": 6.563, "b": 11.394, "c": 7.576}, "sites": [["Si", "4c", 0.0091, 0.25, 0.0892], ["Te", "4c", 0.1177, 0.25, 0.4117], ["Te", "8d", 0.1322, 0.0749, 0.9077]]}}, "values": {"formation_energy_eV_per_atom": 0.011, "energy_above_hull_meV_per_atom": 73, "cohesive_energy_eV_per_atom": 3.07, "band_gap_eV": 0.0, "states_at_fermi_level_per_eV_per_atom": 0.07, "unenhanced_sommerfeld_coefficient_mJ_per_K2_per_mol_of_atoms": 0.16, "density_g_per_cm3": 5.12, "volume_Å3_per_atom": 33.33, "magnetic_order": "none", "formation_energy_with_spin_orbit_eV_per_atom": 0.014, "band_gap_with_spin_orbit_eV": 0.0, "states_at_fermi_level_with_spin_orbit_per_eV_per_atom": 0.06, "dimensions_of_bonding": 3, "is_polar": false, "nearest_neighbours_Å": {"Si–Te": 2.52}, "neighbours": {"Si": "4 Te (1 at 2.52, 2 at 2.53 and 1 at 2.54 Å) [SiTe₄ tetrahedron, angles 105 to 114°]", "Te1": "2 Si at 2.52 and 2.54 Å (105° apart)", "Te2": "1 Si at 2.53 Å and 1 Te at 2.78 Å (Si–Te–Te 90°)"}, "lowest_mixture_of_other_formulas": [{"formula": "SiTe2", "space_group": "P2_1/c", "share_of_atoms": 0.75, "formation_energy_eV_per_atom": -0.082, "structure_is_by_analogy": true}, {"formula": "Te", "share_of_atoms": 0.25}], "energy_above_that_mixture_meV_per_atom": 73}, "notes_on_the_results": {"notes": ["The states at the Fermi level are averaged over about 0.1 eV. Its bands overlap so little that this average may be what gives it most of them, so they and the Sommerfeld coefficient are only rough.", "In a separate calculation of its elastic constants at 0 K, a strain lowered the structure's energy, so it came out mechanically unstable. These values are for it undistorted.", "Through its 4 Te, Si shares corners with 2 Si (Si–Te–Si 105°).", "No moments survive from a start with parallel spins.", "It has no gap, as the valence and conduction bands overlap, by at least 0.08 eV.", "With spin–orbit coupling it has no gap, as the valence and conduction bands touch. Without it there is none, as they overlap by at least 0.08 eV.", "Its bands, in r²SCAN+rVV10, touch or overlap only slightly, and that functional can close a real gap."]}, "run_times": {"relaxation_and_ground_state": ["The learned potential PET-MAD, first guess at the structure, which DFT may not use (16 atoms): 13 s on 4 vCPUs (Intel Xeon).", "r²SCAN+rVV10 single point, 3 runs (16 atoms): from 10 s (24 k-points, light settings) to 20 s (24 k-points, spin-polarised, light settings) on 4 vCPUs (AMD EPYC), summing to 49 s.", "r²SCAN+rVV10 single point (16 atoms, 90 k-points): 10 s on 16 vCPUs (AMD EPYC).", "r²SCAN+rVV10 relaxation (16 atoms, 36 k-points, 7 steps): 14 s on 16 vCPUs (AMD EPYC).", "r²SCAN+rVV10 single point with band energies, 3 runs (16 atoms, 48 k-points): from 8 s (bands at 8 k-points) to 18 s (bands at 70 k-points) on 16 vCPUs (AMD EPYC), summing to 38 s.", "r²SCAN+rVV10 single point with density of states (16 atoms, 54 k-points, 432-point k-mesh for the density of states): 19 s on 16 vCPUs (AMD EPYC).", "r²SCAN+rVV10+SOC single point with density of states (16 atoms, 54 k-points, 432-point k-mesh for the density of states): 8.9 min on 16 vCPUs (AMD EPYC).", "r²SCAN+rVV10+SOC single point with band energies (16 atoms, 54 k-points, bands at 13 k-points): 27 s on 16 vCPUs (AMD EPYC).", "Together these used 2.9 vCPU-hours."]}}